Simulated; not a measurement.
{"series": "Ions by the loss of L from W(CO)5L (L neutral), in the gas", "what_changes": "the ligand L", "about": "These values are gathered from the members' own records, and the series may have further members that aren't given here. A pair of members is compared in the methods that have both. The methods disagree on it if two put it in opposite orders, each by more than any stated margin, and it's otherwise too close to tell if one is within that margin. Signs are counted likewise. A percentage is null where the mean size is within the margin. Agreement between methods doesn't show that they're right.", "quantities": [{"quantity": "the threshold at 0 K of dissociative ionisation, in eV", "methods_and_checks": ["A threshold is the least energy that an electron has to bring for the parts at rest, with no barrier or resonance calculated, and a negative one means that the step gives out energy. Single points in PySCF, in a triple-zeta basis with diffuse functions (quadruple zeta for CCSD(T)), on ωB97X-D3(BJ) structures, with a shared spin–orbit shift and, unless the value is vertical, zero-point energy. A member may never have been made. Each ion has the lowest form that any start reached. Other isomers weren't searched for, and may lie lower. The check that follows covers only the members that are marked as within it. On 16 measured thresholds of dissociative ionisation (of halomethanes, three hydrides and three carbonyls), ωB97M-V is off by a mean of 0.25 eV (2.1%), which passes the limit of 3% that was set beforehand, as do its trends."], "members": [{"member": "e⁻ + W(C2H4)(CO)5 → W(CO)5⁺ + C2H4 + 2 e⁻ (L = C2H4, ethylene)", "note": "ωB97M-V lies 0.43 eV outside the other functionals' range for this value, so the main value is unsure. In smaller compounds of transition metals where it did so, CCSD(T) usually lay towards the others.", "ωB97M-V": 9.38, "PBE0-D3(BJ)": 9.81, "r²SCAN-D4": 9.96, "B2GP-PLYP-D3(BJ)": 9.89}, {"member": "e⁻ + W(C2Me2)(CO)5 → W(CO)5⁺ + MeC≡CMe + 2 e⁻ (L = C2Me2, 2-butyne)", "note": "ωB97M-V lies 0.43 eV outside the other functionals' range for this value, so the main value is unsure. In smaller compounds of transition metals where it did so, CCSD(T) usually lay towards the others.", "ωB97M-V": 9.29, "PBE0-D3(BJ)": 9.72, "r²SCAN-D4": 9.88, "B2GP-PLYP-D3(BJ)": 9.84}, {"member": "e⁻ + W(CO)5(N2) → W(CO)5⁺ + N2 + 2 e⁻ (L = N2, dinitrogen)", "note": "ωB97M-V lies 0.56 eV outside the other functionals' range for this value, so the main value is unsure. In smaller compounds of transition metals where it did so, CCSD(T) usually lay towards the others.", "ωB97M-V": 8.86, "PBE0-D3(BJ)": 9.42, "r²SCAN-D4": 9.66, "B2GP-PLYP-D3(BJ)": 9.52}, {"member": "e⁻ + W(CO)5(CNMe) → W(CO)5⁺ + CNMe + 2 e⁻ (L = CNMe, methyl isocyanide)", "note": "ωB97M-V lies 0.61 eV outside the other functionals' range for this value, so the main value is unsure. In smaller compounds of transition metals where it did so, CCSD(T) usually lay towards the others.", "ωB97M-V": 10.01, "PBE0-D3(BJ)": 10.62, "r²SCAN-D4": 10.79, "B2GP-PLYP-D3(BJ)": 10.72}, {"member": "e⁻ + W(CO)5(PH3) → W(CO)5⁺ + PH3 + 2 e⁻ (L = PH3, phosphine)", "note": "ωB97M-V lies 0.54 eV outside the other functionals' range for this value, so the main value is unsure. In smaller compounds of transition metals where it did so, CCSD(T) usually lay towards the others.", "ωB97M-V": 9.54, "PBE0-D3(BJ)": 10.09, "r²SCAN-D4": 10.18, "B2GP-PLYP-D3(BJ)": 10.27}, {"member": "e⁻ + W(CO)5(PMe3) → W(CO)5⁺ + PMe3 + 2 e⁻ (L = PMe3, trimethylphosphine)", "note": "ωB97M-V lies 0.56 eV outside the other functionals' range for this value, so the main value is unsure. In smaller compounds of transition metals where it did so, CCSD(T) usually lay towards the others.", "ωB97M-V": 10.17, "PBE0-D3(BJ)": 10.73, "r²SCAN-D4": 10.82, "B2GP-PLYP-D3(BJ)": 10.95}, {"member": "e⁻ + W(CO)5(NH3) → W(CO)5⁺ + NH3 + 2 e⁻ (L = NH3, ammine)", "note": "ωB97M-V lies 0.49 eV outside the other functionals' range for this value, so the main value is unsure. In smaller compounds of transition metals where it did so, CCSD(T) usually lay towards the others.", "ωB97M-V": 9.29, "PBE0-D3(BJ)": 9.78, "r²SCAN-D4": 9.97, "B2GP-PLYP-D3(BJ)": 9.9}, {"member": "e⁻ + W(CO)5(NMe3) → W(CO)5⁺ + NMe3 + 2 e⁻ (L = NMe3, trimethylamine)", "note": "ωB97M-V lies 0.43 eV outside the other functionals' range for this value, so the main value is unsure. In smaller compounds of transition metals where it did so, CCSD(T) usually lay towards the others.", "ωB97M-V": 9.45, "PBE0-D3(BJ)": 9.88, "r²SCAN-D4": 10.08, "B2GP-PLYP-D3(BJ)": 10.16}, {"member": "e⁻ + W(CO)5(py) → W(CO)5⁺ + pyridine + 2 e⁻ (L = py, pyridine)", "note": "ωB97M-V lies 0.51 eV outside the other functionals' range for this value, so the main value is unsure. In smaller compounds of transition metals where it did so, CCSD(T) usually lay towards the others.", "ωB97M-V": 9.5, "PBE0-D3(BJ)": 10.01, "r²SCAN-D4": 10.22, "B2GP-PLYP-D3(BJ)": 10.24}, {"member": "e⁻ + W(CO)5(NCMe) → W(CO)5⁺ + MeCN + 2 e⁻ (L = NCMe, acetonitrile)", "note": "ωB97M-V lies 0.55 eV outside the other functionals' range for this value, so the main value is unsure. In smaller compounds of transition metals where it did so, CCSD(T) usually lay towards the others.", "ωB97M-V": 9.36, "PBE0-D3(BJ)": 9.9, "r²SCAN-D4": 10.11, "B2GP-PLYP-D3(BJ)": 10.04}, {"member": "e⁻ + W(CO)5(OH2) → W(CO)5⁺ + H2O + 2 e⁻ (L = OH2, aqua)", "note": "ωB97M-V lies 0.44 eV outside the other functionals' range for this value, so the main value is unsure. In smaller compounds of transition metals where it did so, CCSD(T) usually lay towards the others.", "ωB97M-V": 8.8, "PBE0-D3(BJ)": 9.24, "r²SCAN-D4": 9.48, "B2GP-PLYP-D3(BJ)": 9.36}, {"member": "e⁻ + W(CO)5(thf) → W(CO)5⁺ + THF + 2 e⁻ (L = thf, tetrahydrofuran)", "note": "ωB97M-V lies 0.44 eV outside the other functionals' range for this value, so the main value is unsure. In smaller compounds of transition metals where it did so, CCSD(T) usually lay towards the others.", "ωB97M-V": 9.17, "PBE0-D3(BJ)": 9.61, "r²SCAN-D4": 9.84, "B2GP-PLYP-D3(BJ)": 9.84}, {"member": "e⁻ + W(CO)5(SMe2) → W(CO)5⁺ + Me2S + 2 e⁻ (L = SMe2, dimethyl sulfide)", "note": "ωB97M-V lies 0.52 eV outside the other functionals' range for this value, so the main value is unsure. In smaller compounds of transition metals where it did so, CCSD(T) usually lay towards the others.", "ωB97M-V": 9.48, "PBE0-D3(BJ)": 10.01, "r²SCAN-D4": 10.15, "B2GP-PLYP-D3(BJ)": 10.23}], "agreement": {"margin": 0.05, "all methods": {"on_each_member's_sign": {"agree": 13, "disagree": 0}, "on_each_pair's_order": {"agree": 64, "disagree": 0, "too_close_to_tell": 14}}, "PBE0-D3(BJ) against ωB97M-V": {"on_each_member's_sign": {"agree": 13, "disagree": 0}, "on_each_pair's_order": {"agree": 70, "disagree": 0, "too_close_to_tell": 8}, "mean_difference": 0.502, "mean_absolute_difference_as_percent_of_the_mean_size": 5.3, "mean_absolute_difference_in_changes_between_members_as_percent_of_their_mean_size": 17.0}, "r²SCAN-D4 against ωB97M-V": {"on_each_member's_sign": {"agree": 13, "disagree": 0}, "on_each_pair's_order": {"agree": 66, "disagree": 0, "too_close_to_tell": 12}, "mean_difference": 0.68, "mean_absolute_difference_as_percent_of_the_mean_size": 7.2, "mean_absolute_difference_in_changes_between_members_as_percent_of_their_mean_size": 18.5}, "B2GP-PLYP-D3(BJ) against ωB97M-V": {"on_each_member's_sign": {"agree": 13, "disagree": 0}, "on_each_pair's_order": {"agree": 67, "disagree": 0, "too_close_to_tell": 11}, "mean_difference": 0.666, "mean_absolute_difference_as_percent_of_the_mean_size": 7.1, "mean_absolute_difference_in_changes_between_members_as_percent_of_their_mean_size": 23.2}}}, {"quantity": "the threshold at 0 K of dissociative attachment, with the electron on what remains, in eV", "methods_and_checks": ["A threshold is the least energy that an electron has to bring for the parts at rest, with no barrier or resonance calculated, and a negative one means that the step gives out energy. Single points in PySCF, in a triple-zeta basis with diffuse functions (quadruple zeta for CCSD(T)), on ωB97X-D3(BJ) structures, with a shared spin–orbit shift and, unless the value is vertical, zero-point energy. A member may never have been made. Each ion has the lowest form that any start reached. Other isomers weren't searched for, and may lie lower. Thresholds of attachment aren't checked against measurements."], "members": [{"member": "e⁻ + W(C2H4)(CO)5 → W(CO)5⁻ + C2H4 (L = C2H4, ethylene)", "ωB97M-V": -0.59, "PBE0-D3(BJ)": -0.79, "r²SCAN-D4": -0.95, "B2GP-PLYP-D3(BJ)": -0.66}, {"member": "e⁻ + W(C2Me2)(CO)5 → W(CO)5⁻ + MeC≡CMe (L = C2Me2, 2-butyne)", "ωB97M-V": -0.68, "PBE0-D3(BJ)": -0.88, "r²SCAN-D4": -1.03, "B2GP-PLYP-D3(BJ)": -0.72}, {"member": "e⁻ + W(CO)5(N2) → W(CO)5⁻ + N2 (L = N2, dinitrogen)", "ωB97M-V": -1.11, "PBE0-D3(BJ)": -1.18, "r²SCAN-D4": -1.26, "B2GP-PLYP-D3(BJ)": -1.03}, {"member": "e⁻ + W(CO)5(CNMe) → W(CO)5⁻ + CNMe (L = CNMe, methyl isocyanide)", "ωB97M-V": 0.04, "PBE0-D3(BJ)": 0.01, "r²SCAN-D4": -0.12, "B2GP-PLYP-D3(BJ)": 0.17}, {"member": "e⁻ + W(CO)5(PH3) → W(CO)5⁻ + PH3 (L = PH3, phosphine)", "ωB97M-V": -0.43, "PBE0-D3(BJ)": -0.52, "r²SCAN-D4": -0.74, "B2GP-PLYP-D3(BJ)": -0.28}, {"member": "e⁻ + W(CO)5(PMe3) → W(CO)5⁻ + PMe3 (L = PMe3, trimethylphosphine)", "ωB97M-V": 0.19, "PBE0-D3(BJ)": 0.12, "r²SCAN-D4": -0.09, "B2GP-PLYP-D3(BJ)": 0.4}, {"member": "e⁻ + W(CO)5(NH3) → W(CO)5⁻ + NH3 (L = NH3, ammine)", "ωB97M-V": -0.69, "PBE0-D3(BJ)": -0.83, "r²SCAN-D4": -0.94, "B2GP-PLYP-D3(BJ)": -0.65}, {"member": "e⁻ + W(CO)5(NMe3) → W(CO)5⁻ + NMe3 (L = NMe3, trimethylamine)", "ωB97M-V": -0.53, "PBE0-D3(BJ)": -0.73, "r²SCAN-D4": -0.83, "B2GP-PLYP-D3(BJ)": -0.39}, {"member": "e⁻ + W(CO)5(py) → W(CO)5⁻ + pyridine (L = py, pyridine)", "ωB97M-V": -0.47, "PBE0-D3(BJ)": -0.6, "r²SCAN-D4": -0.69, "B2GP-PLYP-D3(BJ)": -0.31}, {"member": "e⁻ + W(CO)5(NCMe) → W(CO)5⁻ + MeCN (L = NCMe, acetonitrile)", "ωB97M-V": -0.62, "PBE0-D3(BJ)": -0.71, "r²SCAN-D4": -0.8, "B2GP-PLYP-D3(BJ)": -0.51}, {"member": "e⁻ + W(CO)5(OH2) → W(CO)5⁻ + H2O (L = OH2, aqua)", "ωB97M-V": -1.18, "PBE0-D3(BJ)": -1.37, "r²SCAN-D4": -1.43, "B2GP-PLYP-D3(BJ)": -1.19}, {"member": "e⁻ + W(CO)5(thf) → W(CO)5⁻ + THF (L = thf, tetrahydrofuran)", "ωB97M-V": -0.81, "PBE0-D3(BJ)": -1.0, "r²SCAN-D4": -1.07, "B2GP-PLYP-D3(BJ)": -0.71}, {"member": "e⁻ + W(CO)5(SMe2) → W(CO)5⁻ + Me2S (L = SMe2, dimethyl sulfide)", "ωB97M-V": -0.49, "PBE0-D3(BJ)": -0.6, "r²SCAN-D4": -0.76, "B2GP-PLYP-D3(BJ)": -0.33}], "agreement": {"margin": 0.05, "all methods": {"on_each_member's_sign": {"agree": 11, "disagree": 2}, "on_each_pair's_order": {"agree": 66, "disagree": 0, "too_close_to_tell": 12}}, "PBE0-D3(BJ) against ωB97M-V": {"on_each_member's_sign": {"agree": 12, "disagree": 0, "too_close_to_tell": 1}, "on_each_pair's_order": {"agree": 71, "disagree": 0, "too_close_to_tell": 7}, "mean_difference": -0.132, "mean_absolute_difference_as_percent_of_the_mean_size": 21.8, "mean_absolute_difference_in_changes_between_members_as_percent_of_their_mean_size": 16.4}, "r²SCAN-D4 against ωB97M-V": {"on_each_member's_sign": {"agree": 11, "disagree": 1, "too_close_to_tell": 1}, "on_each_pair's_order": {"agree": 67, "disagree": 0, "too_close_to_tell": 11}, "mean_difference": -0.257, "mean_absolute_difference_as_percent_of_the_mean_size": 42.7, "mean_absolute_difference_in_changes_between_members_as_percent_of_their_mean_size": 18.4}, "B2GP-PLYP-D3(BJ) against ωB97M-V": {"on_each_member's_sign": {"agree": 12, "disagree": 0, "too_close_to_tell": 1}, "on_each_pair's_order": {"agree": 69, "disagree": 0, "too_close_to_tell": 9}, "mean_difference": 0.0892, "mean_absolute_difference_as_percent_of_the_mean_size": 17.9, "mean_absolute_difference_in_changes_between_members_as_percent_of_their_mean_size": 23.1}}}]}